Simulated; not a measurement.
{"formula": "Cu2MgGeTe4", "space_group": "I-42m", "property": "dielectric response", "method": {"name": "r²SCAN perturbation theory for the field, and r²SCAN+rVV10 finite displacements for the vibrations, at 0 K", "program": "dft"}, "notes": ["In our tests on crystals that have gaps under 1.5 eV and no Pb or Bi, the electronic permittivity was up to 40% off.", "Our six compounds of Cu had electronic permittivities 15 to 38% too high.", "The indices and the reflectance, at normal incidence, hold well below the gap and above the vibrations, and the polarisability is by Clausius and Mossotti's relation. A single permittivity is a mean over directions, and the single index and the reflectance follow from the mean electronic permittivity. The principal indices are listed lowest first, and the birefringence is their spread.", "Tensors have x along a and y in the plane of a and b, and a Born tensor is that of the atom at its site's listed position, with a row for each direction of the field.", "The listed frequencies are harmonic, at Γ and transverse, with each degenerate set given once. Stability away from Γ wasn't calculated.", "The static permittivity is for a cell that keeps its shape, so it leaves out any part from a piezoelectric strain.", "The remaining notes are on the crystal's structure and ground state.", "The ground state's two gaps alone don't show whether spin–orbit coupling has inverted the bands.", "r²SCAN+rVV10 puts Cu's and Ag's filled d levels too high, so such a compound's gap is typically 0.6 to 1.1 eV too narrow, and can close.", "With spin–orbit coupling a gap in r²SCAN+rVV10 is usually too narrow, unless the bands are inverted, so it needn't be nearer the real one than the gap without."], "caution": "Some of these results are doubtful; see the notes after them.", "structure": {"cell": {"a": 6.142, "c": 11.887}, "sites": [["Cu", "4d", 0, 0.5, 0.25], ["Mg", "2a", 0, 0, 0], ["Ge", "2b", 0, 0, 0.5], ["Te", "8i", 0.2379, 0.2379, 0.3636]], "relaxed_in": "r²SCAN+rVV10", "starting_structure": "a calculated one from the Alexandria database"}, "values": {"static_permittivity": 13.9, "electronic_permittivity": 12.4, "ionic_permittivity": 1.5, "refractive_index": 3.52, "principal_refractive_indices": [3.409, 3.409, 3.726], "birefringence": 0.317, "reflectance_below_the_gap": 0.311, "electronic_polarisability_Å3_per_formula_unit": 42.4, "static_permittivity_tensor": [[13.3, 0, 0], [0, 13.3, 0], [0, 0, 14.9]], "electronic_permittivity_tensor": [[11.6, 0, 0], [0, 11.6, 0], [0, 0, 13.9]], "born_charges_e": [{"site": "Cu", "mean": 0.73, "tensor": [[0.87, -0.42, 0], [0.42, 0.87, 0], [0, 0, 0.44]]}, {"site": "Mg", "mean": 2.1, "tensor": [[2.3, 0, 0], [0, 2.3, 0], [0, 0, 1.69]]}, {"site": "Ge", "mean": 2.19, "tensor": [[1.9, 0, 0], [0, 1.9, 0], [0, 0, 2.77]]}, {"site": "Te", "mean": -1.43, "tensor": [[-1.48, -0.44, -0.51], [-0.44, -1.48, -0.51], [-0.05, -0.05, -1.33]]}], "infrared_active_frequencies_cm-1": [47, 76, 83, 144, 157, 176, 211, 220, 242, 267], "permittivity_that_each_adds": [0.01, 0.02, 0.01, 0.04, 0.04, 0.16, 0.27, 0.07, 0.64, 0.23], "other_optical_frequencies_cm-1": [64, 127, 135, 141, 172], "highest_polar_longitudinal_frequency_cm-1": 274}, "ground_state": {"method": "r²SCAN+rVV10", "program": "dft", "energy_above_hull_meV_per_atom": 31, "magnetic_order": "none"}, "notes_on_the_results": {"notes": ["The least direct gap is only 0.42 eV in r²SCAN, whose gaps are usually too narrow, so the electronic permittivity and the figures that follow from it may be too large. In our tests r²SCAN's ε∞ was 7% above measurement in GaAs, but 29% in Cu₂O, whose band edge has d states.", "Of the 1.50 that the ions add to the mean permittivity, 0.64 comes from the vibration at 242 cm⁻¹ (kinetic energy 87% Mg and 12% Te), 0.27 from that at 211 cm⁻¹ (69% Ge and 30% Te) and 0.23 from that at 267 cm⁻¹ (77% Mg, 13% Te and 10% Ge). The lowest vibration that adds 0.1 or more is at 176 cm⁻¹ (61% Cu and 39% Te), and adds 0.16. The polar vibrations' mean frequency, weighted by what each adds and taken over inverse squares, is 218 cm⁻¹. That leaves out those under 144 cm⁻¹, which together add only 0.04.", "The lowest optical vibration's kinetic energy is 67% Te and 21% Cu, and the highest one's 77% Mg, 13% Te and 10% Ge.", "Spin–orbit coupling may invert the bands, and these values, which leave it out, could then be far off."], "on_the_method": {"known_error": "In our tests against measurements, in r²SCAN, electronic permittivities over 5, in transition metals' compounds, were typically 16% too high (12 crystals), and static ones under 20 in those compounds were 13% off (10, mostly measured at room temperature)."}}, "run_times": {"this_property": ["r²SCAN+rVV10 finite-difference Γ-point phonons with their ground state (8 atoms, 200 k-points): 2.4 min on 16 vCPUs (AMD EPYC).", "r²SCAN DFPT permittivity and Born charges with their ground state (8 atoms, 200 k-points, further k-points of its own for the field's response): 4.5 min on 4 vCPUs (Intel Xeon).", "Together these used 56 vCPU-minutes."]}}